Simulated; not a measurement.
{"material": "amorphous Ba₂Ga₂O₅ on 4H-SiC", "family": "amorphous insulators on GaN and silicon carbide", "design": {"channel": "4H-SiC", "host": "Ba", "guest": "Ga", "share": 0.5, "nitrogen": 0}, "what": "one cell of amorphous Ba₂Ga₂O₅", "formula": "Ba24Ga24O60", "method": "Quenched from the melt with the learned potential PET-MAD, which also gave the vibrations, and relaxed with its cell in r²SCAN (our DFT code). The gap with vibrations is from one snapshot, so its difference from the gap at rest is noisy. A gap is at Γ. It passes over one filled level for every 20 anions, and up to as many empty ones that are spread over fewer than ten atoms. The optical permittivity is from r²SCAN in VASP.", "check_against_measurements": {"summary": "Barriers for holes were compared with 18 photoemission values from three groups, mostly of simple oxides on GaN. A change of insulator within one group's values was 0.63 eV off, against 1.03 eV for predicting no change, but among the metal oxides alone it was hardly better than predicting no change. Barriers for electrons failed the same check (1.6 eV off, no better than no change), and oxynitrides, the interface's own dipole and the other properties are unchecked.", "properties": {"barrier for holes": {"bar": "missed, with an error in a change of 0.63 eV, where 0.5 was allowed and predicting no change gives 1.03", "least_change_taken_as_resolved": "0.65 eV"}}, "failed": {"barrier for electrons": "an error in a change of 1.63 eV, against a bar of 0.50 and 1.60 for predicting no change"}}, "known_limit": "Against 12 measured cases on GaN and SiC, ten of this method's conduction edges were within about 0.8 eV, as often high as low. MgO's was about 3 eV too low, and that of an oxide of Al and Ti 1.5 eV too high. So a change in the barrier for electrons between insulators was no better than predicting none.", "caveats": ["By our own rule, a cell is partly crystallised if its cations' strongest Bragg peak is over half a perfect crystal's. Glassy ones have 0.15 to 0.4 of it, and some lie between.", "The hybrid's gaps of these glasses can miss those of real films by about 2 eV either way. Silica's is 9.9 eV against a measured 8.9 (Afanas'ev and Stesmans, 2000), and MgO's barriers on GaN are 2.3 eV for holes and 0.1 for electrons, against a measured 1.2 and 2.8 (Supardan and colleagues, 2019)."], "quench_ps": 14.1, "partly_crystallised": false, "density_g_cm3": 4.94, "optical_permittivity_zz": 3.21, "gap_ev": {"r2scan": 3.096, "hse06": 4.03, "dielectric_dependent_pbe0": 5.284, "dielectric_dependent_pbe0_with_vibrations": 5.38}, "cations": {"Ba": {"anions_around": 5.708, "median_bond_angstrom": 2.736}, "Ga": {"anions_around": 4.0, "median_bond_angstrom": 1.855}}, "largest_force_left_ev_angstrom": 0.021, "structure_from_learned_potential": {"lattice_angstrom": [[12.664, 0.0, 0.0], [0.0, 12.664, 0.0], [0.0, 0.0, 12.664]], "sites_fractional": [["O", 0.7565, 0.941, 0.5299], ["Ba", 0.1807, 0.2816, 0.3665], ["O", 0.8128, 0.1882, 0.2252], ["O", 0.9453, 0.2803, 0.6961], ["Ba", 0.1434, 0.5742, 0.8407], ["Ba", 0.7033, 0.4988, 0.4657], ["O", 0.5347, 0.6615, 0.5987], ["Ga", 0.3676, 0.5712, 0.2679], ["Ba", 0.4539, 0.393, 0.9376], ["O", 0.5253, 0.8586, 0.9793], ["O", 0.1647, 0.1123, 0.4961], ["Ga", 0.7905, 0.5268, 0.2134], ["Ba", 0.1113, 0.632, 0.2961], ["Ga", 0.1005, 0.8751, 0.8953], ["O", 0.079, 0.9756, 0.9937], ["O", 0.8716, 0.4155, 0.1686], ["Ba", 0.3492, 0.0451, 0.4594], ["Ba", 0.5955, 0.9999, 0.6296], ["O", 0.0905, 0.5738, 0.0857], ["O", 0.0226, 0.3855, 0.5153], ["O", 0.0757, 0.3877, 0.8733], ["O", 0.5311, 0.6538, 0.8776], ["O", 0.1607, 0.9183, 0.7704], ["O", 0.7319, 0.7738, 0.8389], ["O", 0.4221, 0.0579, 0.0741], ["Ba", 0.1974, 0.7865, 0.5824], ["Ga", 0.866, 0.6814, 0.4062], ["Ga", 0.2759, 0.8483, 0.2806], ["O", 0.6101, 0.4415, 0.0298], ["O", 0.5375, 0.4317, 0.5466], ["O", 0.7251, 0.7224, 0.4346], ["O", 0.451, 0.5548, 0.1468], ["O", 0.3417, 0.6975, 0.7205], ["Ba", 0.8944, 0.0687, 0.9172], ["Ga", 0.7625, 0.8678, 0.4084], ["Ga", 0.8934, 0.3166, 0.5333], ["Ga", 0.0892, 0.9368, 0.1327], ["O", 0.752, 0.1136, 0.7367], ["O", 0.5357, 0.1584, 0.4858], ["O", 0.9971, 0.0177, 0.2117], ["Ga", 0.8478, 0.8171, 0.9192], ["O", 0.9878, 0.0748, 0.723], ["Ba", 0.4754, 0.273, 0.6465], ["Ga", 0.8793, 0.3141, 0.2755], ["O", 0.0133, 0.2567, 0.2564], ["O", 0.3281, 0.5548, 0.9191], ["O", 0.4002, 0.9283, 0.2877], ["O", 0.0456, 0.7979, 0.1563], ["Ga", 0.3517, 0.0431, 0.1964], ["Ba", 0.52, 0.7652, 0.3913], ["O", 0.7673, 0.3488, 0.6033], ["Ga", 0.0266, 0.9392, 0.7104], ["Ba", 0.0218, 0.9893, 0.4272], ["Ba", 0.7248, 0.1307, 0.4069], ["O", 0.0058, 0.8607, 0.5963], ["O", 0.3063, 0.7092, 0.2379], ["Ba", 0.3678, 0.7159, 0.0405], ["Ga", 0.5857, 0.7904, 0.868], ["O", 0.5243, 0.854, 0.7522], ["Ba", 0.7563, 0.2992, 0.0342], ["O", 0.2631, 0.4782, 0.3045], ["O", 0.3187, 0.3127, 0.5206], ["Ga", 0.4553, 0.7693, 0.6552], ["Ga", 0.9627, 0.395, 0.7857], ["O", 0.1869, 0.846, 0.3912], ["O", 0.8234, 0.3423, 0.4018], ["O", 0.4428, 0.4821, 0.7405], ["Ga", 0.0453, 0.7014, 0.0462], ["Ba", 0.064, 0.378, 0.0713], ["O", 0.3361, 0.157, 0.2846], ["O", 0.6839, 0.5235, 0.7181], ["Ba", 0.1369, 0.2262, 0.643], ["O", 0.8872, 0.6066, 0.2856], ["O", 0.1481, 0.7519, 0.9498], ["O", 0.8301, 0.4002, 0.849], ["Ba", 0.4666, 0.315, 0.3704], ["Ba", 0.8333, 0.7994, 0.1764], ["Ga", 0.4092, 0.6059, 0.812], ["Ba", 0.3945, 0.9921, 0.8918], ["Ba", 0.7345, 0.5759, 0.919], ["Ba", 0.8281, 0.7627, 0.6441], ["O", 0.4183, 0.861, 0.5503], ["O", 0.9005, 0.605, 0.5219], ["O", 0.9501, 0.2059, 0.0433], ["Ga", 0.9498, 0.1477, 0.1738], ["Ba", 0.3303, 0.5154, 0.5263], ["O", 0.7095, 0.6185, 0.1298], ["O", 0.4558, 0.5815, 0.3791], ["Ga", 0.7328, 0.3858, 0.7375], ["O", 0.9902, 0.5185, 0.7096], ["O", 0.685, 0.1304, 0.9613], ["O", 0.6261, 0.3096, 0.8058], ["O", 0.9104, 0.7013, 0.9834], ["Ba", 0.6202, 0.9927, 0.0987], ["Ga", 0.6438, 0.1642, 0.8287], ["O", 0.5149, 0.1118, 0.7852], ["O", 0.6981, 0.9251, 0.2945], ["O", 0.2305, 0.9434, 0.1727], ["Ga", 0.5542, 0.5286, 0.6554], ["O", 0.1386, 0.5972, 0.5304], ["O", 0.8906, 0.1656, 0.5265], ["Ga", 0.019, 0.5252, 0.5663], ["Ga", 0.5921, 0.5234, 0.148], ["Ga", 0.8744, 0.1514, 0.6703], ["O", 0.958, 0.8639, 0.8284], ["O", 0.9023, 0.8192, 0.3782], ["O", 0.6631, 0.4627, 0.263], ["O", 0.8038, 0.9137, 0.0135]]}, "structure_after_r2scan": {"lattice_angstrom": [[12.086, -0.301, 0.131], [-0.301, 12.613, 0.325], [0.131, 0.325, 13.092]], "sites_fractional": [["O", 0.7303, 0.9238, 0.5192], ["Ba", 0.1724, 0.2888, 0.3699], ["O", 0.8, 0.1797, 0.2137], ["O", 0.9483, 0.2612, 0.7322], ["Ba", 0.1397, 0.5862, 0.8399], ["Ba", 0.6852, 0.4987, 0.4487], ["O", 0.5507, 0.685, 0.625], ["Ga", 0.3794, 0.5823, 0.2828], ["Ba", 0.4507, 0.3579, 0.927], ["O", 0.5165, 0.8629, 0.9897], ["O", 0.1568, 0.1135, 0.4889], ["Ga", 0.7914, 0.5183, 0.2128], ["Ba", 0.1127, 0.6274, 0.2922], ["Ga", 0.1101, 0.8834, 0.8861], ["O", 0.11, 0.9846, 0.9818], ["O", 0.8777, 0.4139, 0.168], ["Ba", 0.3442, 0.0436, 0.4566], ["Ba", 0.5895, 0.9991, 0.6413], ["O", 0.1043, 0.5828, 0.0897], ["O", 0.0163, 0.3784, 0.5066], ["O", 0.0797, 0.3941, 0.8876], ["O", 0.5207, 0.6577, 0.8934], ["O", 0.1652, 0.9209, 0.7565], ["O", 0.7245, 0.782, 0.8464], ["O", 0.4335, 0.0909, 0.0745], ["Ba", 0.1876, 0.7785, 0.5737], ["Ga", 0.8702, 0.6727, 0.4102], ["Ga", 0.2861, 0.8608, 0.2781], ["O", 0.5968, 0.4313, 0.0304], ["O", 0.5321, 0.4533, 0.5643], ["O", 0.7226, 0.7106, 0.4351], ["O", 0.4503, 0.5589, 0.1607], ["O", 0.3305, 0.6769, 0.7298], ["Ba", 0.9133, 0.0801, 0.9092], ["Ga", 0.7667, 0.8564, 0.4057], ["Ga", 0.8753, 0.3154, 0.514], ["Ga", 0.0971, 0.9431, 0.1198], ["O", 0.7396, 0.1083, 0.7355], ["O", 0.5365, 0.1574, 0.4792], ["O", 0.9959, 0.0125, 0.1971], ["Ga", 0.8461, 0.8215, 0.9231], ["O", 0.9842, 0.0646, 0.7071], ["Ba", 0.4937, 0.2711, 0.6341], ["Ga", 0.8693, 0.3034, 0.2672], ["O", 0.0077, 0.2447, 0.2581], ["O", 0.3164, 0.53, 0.9288], ["O", 0.4156, 0.9494, 0.284], ["O", 0.0527, 0.801, 0.147], ["Ga", 0.3607, 0.0627, 0.1948], ["Ba", 0.5169, 0.7855, 0.406], ["O", 0.768, 0.3587, 0.6028], ["Ga", 0.0209, 0.9291, 0.703], ["Ba", 0.0231, 0.987, 0.4159], ["Ba", 0.7163, 0.1102, 0.3988], ["O", 0.9921, 0.8483, 0.5984], ["O", 0.3172, 0.721, 0.2501], ["Ba", 0.3538, 0.6953, 0.0454], ["Ga", 0.5737, 0.7986, 0.8804], ["O", 0.502, 0.8595, 0.7698], ["Ba", 0.767, 0.3063, 0.0219], ["O", 0.2685, 0.4813, 0.3149], ["O", 0.3215, 0.309, 0.5202], ["Ga", 0.4431, 0.7711, 0.6731], ["Ga", 0.9768, 0.3882, 0.7897], ["O", 0.2006, 0.8673, 0.3926], ["O", 0.8054, 0.3297, 0.3889], ["O", 0.4544, 0.4798, 0.7582], ["Ga", 0.0507, 0.7059, 0.0434], ["Ba", 0.0883, 0.3827, 0.0739], ["O", 0.3371, 0.1712, 0.28], ["O", 0.7005, 0.5405, 0.7163], ["Ba", 0.1364, 0.2189, 0.6351], ["O", 0.8812, 0.5992, 0.2932], ["O", 0.159, 0.7615, 0.9458], ["O", 0.839, 0.42, 0.8417], ["Ba", 0.4655, 0.3124, 0.3546], ["Ba", 0.8339, 0.7959, 0.1764], ["Ga", 0.4048, 0.5923, 0.827], ["Ba", 0.3816, 0.9966, 0.9119], ["Ba", 0.7274, 0.5786, 0.9205], ["Ba", 0.7882, 0.739, 0.6425], ["O", 0.4073, 0.8596, 0.5648], ["O", 0.8919, 0.5907, 0.5245], ["O", 0.9597, 0.2099, 0.0428], ["Ga", 0.9462, 0.144, 0.1681], ["Ba", 0.3272, 0.5083, 0.5292], ["O", 0.7151, 0.6076, 0.1248], ["O", 0.4693, 0.5928, 0.3903], ["Ga", 0.7439, 0.4004, 0.7332], ["O", 0.0297, 0.497, 0.6952], ["O", 0.6956, 0.1361, 0.9545], ["O", 0.6325, 0.3147, 0.8023], ["O", 0.911, 0.7024, 0.9835], ["Ba", 0.627, 0.9979, 0.0996], ["Ga", 0.6421, 0.1673, 0.829], ["O", 0.5006, 0.1221, 0.7941], ["O", 0.7021, 0.913, 0.2932], ["O", 0.2394, 0.9556, 0.1714], ["Ga", 0.5598, 0.5433, 0.6667], ["O", 0.1351, 0.5989, 0.4991], ["O", 0.8758, 0.1683, 0.5322], ["Ga", 0.0192, 0.5167, 0.556], ["Ga", 0.5875, 0.5118, 0.1423], ["Ga", 0.8705, 0.1514, 0.6719], ["O", 0.9621, 0.8717, 0.8345], ["O", 0.9113, 0.8117, 0.3744], ["O", 0.6534, 0.4457, 0.2565], ["O", 0.8119, 0.9169, 0.015]]}, "run_times": ["r²SCAN and HSE06 on the channel's crystal in our DFT code (8 atoms): 8 s on 16 vCPUs (Intel Xeon).", "melt, quench and vibrations of the glass with PET-MAD, 6 runs (108 atoms): 1,733 to 1,853 s each on 4 vCPUs (AMD EPYC).", "r²SCAN relaxation of the glass in our DFT code, 6 runs (108 atoms): 305 to 753 s each on 16 vCPUs (AMD EPYC, Intel Xeon).", "levels of the glass in our DFT code, once with HSE06 and twice with dielectric-dependent PBE0, 6 runs (108 atoms): 420 to 962 s each on 16 vCPUs (AMD EPYC, Intel Xeon).", "melt and quench of the insulator on the channel with PET-MAD, 10 runs (279 atoms): 776 to 3,261 s each on 16 vCPUs (AMD EPYC, Intel Xeon).", "r²SCAN relaxation of the stack in our DFT code, 10 runs (375 atoms): 189 to 953 s each on 16 vCPUs (AMD EPYC, Intel Xeon)."]}